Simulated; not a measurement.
{"material": "amorphous Hf₃₄Al₃₃Zr₃₃ oxide", "family": "amorphous high-κ oxides", "design": {"base": "Al", "second": "Zr", "second_percent": 33, "third": "Hf", "third_percent": 34, "fourth": null, "fourth_percent": 0, "nitrogen": 0}, "nominal_atomic_percent": {"Al": 11.64, "Hf": 11.99, "O": 64.73, "Zr": 11.64}, "method": "One cell of this glass, which learned potentials quenched from the melt and DFT then relaxed. One cell's values scatter about the glass's. Springs kept the hot anions from pairing. So fast a quench leaves more disorder than a real glass has, and the composition may really crystallise or unmix. VASP then calculated the cells in r²SCAN+rVV10 at one k-point, without spin. A cell counts as relaxed if no force is over 0.15 eV/Å. A learned potential proposes how the ions follow a strain or a field, and directions in which it slides are pinned. That can leave one cell's modulus a fifth too high. The moduli are Voigt's averages, an upper bound. Neighbours are counted within 1.32 times the cation's usual distance to its three nearest anions, and their means are over the cations. The mean bond length averages each kind of bond's median. The formation energy is from the elements' crystals and molecules, whose runs had their own cutoff and k-meshes, with no correction. The electrons' responses are plain r²SCAN's. The spectrum is of independent electrons on a finer mesh, with the empty bands raised by HSE06's shift. Tauc's line is fitted where α is 30,000 to 200,000 per cm, and no gap is given where it ends well below the cells' lowest transitions. The index is at 633 nm, from ε∞ in a finite field, with that spectrum's dispersion.", "check_against_measurements": {"summary": "Against measurements on dense films and bulk glasses of oxides and oxynitrides, this method's mean error, and its root-mean-square error in a change, were: density 1% low and 5% (45 cases); Young's modulus 18% low and 21% (29 cases); index 1% high and 3% (34 cases); dielectric constant κ 3% low and 37% (76 cases); Tauc gap 13% low and 23% (31 cases, and 1 with no value). Over amorphous materials of all sorts, they were 1% high and 2% for 50 bond lengths, and 1% high and 13% for 53 coordination numbers. No formation energy or thermal conductivity was compared.", "properties": {"density": {"bar": "met", "least_change_taken_as_resolved": "12%"}, "Young's modulus": {"bar": "missed, with an error in a change of 21% (23% among films), against a bar of 11% and 64% for predicting no change", "least_change_taken_as_resolved": "26%"}, "refractive index": {"bar": "missed, with an error in a change of 4.1% among films, against a bar of 3.5% and 19% for predicting no change", "least_change_taken_as_resolved": "7%"}, "dielectric constant κ": {"bar": "missed, with an error in a change of 37% (45% among films), against a bar of 15% and 90% for predicting no change", "least_change_taken_as_resolved": "57%"}, "Tauc gap": {"bar": "missed, with an error in a change of 23%, against a bar of 9% and 39% for predicting no change", "least_change_taken_as_resolved": "26%"}, "mean bond length": {"bar": "missed, with an error in a change of 2.7% among films, against a bar of 2% and 22% for predicting no change", "least_change_taken_as_resolved": "4%"}, "mean coordination number": {"bar": "missed, with an error in a change of 13% (15% among films), against a bar of 10% and 69% for predicting no change", "least_change_taken_as_resolved": "17%"}}}, "known_limit": "In the comparison with measurements, five of nine films with much La or Zr had a calculated κ of 1.6 to 1.8 times the measured one, though two of LaLuO₃ had a third too little. So a rise in κ that comes from adding either may not be real.", "atoms_in_the_cell": {"Al": 12, "Hf": 12, "O": 66, "Zr": 12}, "density_g_per_cm3": 6.438, "youngs_modulus_gpa": 155.837, "mean_coordination": 6.0, "mean_bond_length_angstrom": 2.042, "formation_energy_ev_per_atom": -3.559, "static_dielectric_constant": 16.93, "refractive_index": 2.028, "tauc_gap_ev": 5.53, "bulk_modulus_gpa": 113.766, "shear_modulus_gpa": 61.271, "electronic_dielectric_constant": 4.0, "hse06_gap_between_levels_at_gamma_ev": 5.211, "failures": [], "structure_from_the_learned_potential": {"cubic_cell_side_angstrom": 10.607, "positions_angstrom": {"Al": [[2.288, 9.673, 9.071], [10.417, 9.035, 1.569], [7.025, 0.79, 5.313], [5.019, 1.873, 10.201], [1.422, 5.609, 7.966], [8.425, 3.688, 7.81], [9.753, 3.572, 5.615], [6.75, 7.766, 8.795], [7.225, 10.493, 8.386], [2.489, 6.784, 2.883], [3.62, 4.315, 1.195], [3.916, 2.254, 2.991]], "Hf": [[0.584, 3.869, 3.121], [1.31, 6.926, 0.102], [7.507, 0.833, 0.547], [2.036, 9.682, 3.37], [2.473, 2.552, 8.49], [9.731, 9.308, 5.309], [4.415, 9.781, 0.654], [8.475, 6.466, 3.372], [6.884, 5.857, 6.459], [2.023, 8.263, 6.127], [9.688, 8.208, 8.522], [10.149, 0.883, 8.172]], "O": [[1.339, 10.379, 1.485], [8.9, 4.832, 6.533], [8.394, 1.057, 9.273], [2.955, 0.555, 9.768], [0.598, 9.81, 8.644], [6.103, 9.175, 7.874], [1.264, 1.479, 7.219], [6.507, 0.933, 7.031], [3.68, 9.046, 5.127], [0.177, 6.506, 8.856], [2.152, 6.228, 6.5], [9.139, 10.437, 1.281], [7.717, 1.818, 2.315], [9.325, 2.401, 6.98], [0.907, 4.0, 8.406], [5.851, 0.342, 9.843], [0.515, 5.232, 0.916], [8.063, 7.143, 7.741], [3.103, 6.076, 1.239], [5.988, 10.07, 4.836], [2.52, 3.105, 2.178], [2.899, 8.486, 10.267], [3.828, 8.977, 2.385], [3.169, 0.761, 3.644], [8.951, 9.999, 7.284], [2.587, 6.057, 9.207], [2.06, 5.174, 3.5], [1.316, 7.865, 1.911], [5.031, 3.588, 2.455], [5.987, 7.423, 5.647], [6.719, 3.961, 7.699], [7.922, 9.069, 9.582], [3.086, 3.681, 6.967], [5.13, 4.817, 5.919], [7.261, 5.191, 4.459], [3.139, 9.12, 7.64], [5.465, 8.249, 10.433], [3.595, 2.999, 4.633], [0.898, 3.586, 5.257], [1.265, 10.161, 5.356], [2.62, 3.378, 10.416], [6.367, 9.982, 1.508], [6.346, 2.372, 4.903], [7.776, 4.798, 1.827], [9.145, 3.026, 4.023], [0.075, 8.114, 6.679], [8.635, 7.829, 4.776], [1.718, 7.81, 4.224], [10.451, 8.323, 10.496], [10.564, 2.632, 1.434], [0.773, 1.681, 3.655], [8.771, 4.022, 9.526], [6.588, 7.369, 2.588], [4.0, 6.568, 3.935], [0.625, 1.825, 9.735], [9.097, 7.788, 1.938], [10.064, 5.409, 3.573], [5.53, 6.506, 8.285], [4.164, 1.326, 1.187], [7.311, 6.625, 10.292], [5.0, 4.859, 0.081], [3.829, 1.153, 6.542], [4.532, 2.585, 8.713], [10.429, 9.691, 3.345], [8.643, 0.397, 4.748], [6.521, 2.64, 0.145]], "Zr": [[6.973, 3.527, 3.315], [2.065, 1.701, 5.336], [1.865, 1.573, 0.86], [5.298, 8.157, 3.995], [7.415, 8.271, 0.976], [9.559, 1.086, 3.015], [7.053, 4.644, 0.026], [0.032, 3.822, 10.269], [4.803, 9.982, 6.57], [4.353, 6.609, 9.867], [3.23, 4.983, 5.184], [5.132, 2.91, 6.718]]}}, "structure_relaxed_by_dft": {"cubic_cell_side_angstrom": 10.599, "positions_angstrom": {"Al": [[2.28, 9.662, 9.066], [10.413, 9.025, 1.572], [7.021, 0.791, 5.306], [5.023, 1.882, 10.186], [1.408, 5.597, 7.959], [8.418, 3.681, 7.8], [9.753, 3.598, 5.6], [6.733, 7.77, 8.814], [7.236, 10.487, 8.37], [2.499, 6.787, 2.877], [3.621, 4.312, 1.195], [3.923, 2.253, 2.987]], "Hf": [[0.583, 3.877, 3.097], [1.297, 6.914, 0.107], [7.499, 0.831, 0.545], [2.035, 9.675, 3.37], [2.472, 2.533, 8.483], [9.726, 9.306, 5.308], [4.419, 9.78, 0.643], [8.467, 6.458, 3.375], [6.871, 5.87, 6.465], [2.027, 8.252, 6.128], [9.674, 8.197, 8.522], [10.145, 0.889, 8.168]], "O": [[1.32, 10.363, 1.475], [8.887, 4.837, 6.53], [8.393, 1.063, 9.27], [2.949, 0.552, 9.754], [0.591, 9.802, 8.647], [6.105, 9.169, 7.869], [1.265, 1.463, 7.21], [6.506, 0.936, 7.023], [3.674, 9.051, 5.118], [0.17, 6.489, 8.858], [2.141, 6.221, 6.5], [9.109, 10.396, 1.289], [7.721, 1.822, 2.299], [9.333, 2.407, 6.964], [0.907, 3.985, 8.402], [5.845, 0.347, 9.833], [0.518, 5.211, 0.939], [8.046, 7.147, 7.75], [3.101, 6.079, 1.232], [5.983, 10.068, 4.825], [2.521, 3.106, 2.181], [2.887, 8.473, 10.261], [3.822, 8.963, 2.374], [3.164, 0.766, 3.627], [8.937, 9.996, 7.284], [2.571, 6.041, 9.199], [2.054, 5.181, 3.49], [1.312, 7.862, 1.909], [5.032, 3.582, 2.437], [5.98, 7.436, 5.646], [6.713, 3.955, 7.696], [7.916, 9.083, 9.579], [3.062, 3.65, 6.936], [5.108, 4.829, 5.937], [7.244, 5.187, 4.462], [3.14, 9.102, 7.642], [5.469, 8.249, 10.406], [3.606, 2.997, 4.624], [0.902, 3.583, 5.238], [1.265, 10.146, 5.351], [2.609, 3.371, 10.416], [6.354, 9.975, 1.503], [6.336, 2.366, 4.891], [7.778, 4.793, 1.828], [9.142, 3.013, 4.021], [0.078, 8.12, 6.683], [8.631, 7.819, 4.786], [1.728, 7.802, 4.222], [10.429, 8.311, 10.493], [10.552, 2.62, 1.427], [0.779, 1.675, 3.637], [8.768, 4.018, 9.513], [6.595, 7.368, 2.585], [4.003, 6.563, 3.933], [0.63, 1.818, 9.727], [9.109, 7.765, 1.951], [10.047, 5.388, 3.617], [5.532, 6.492, 8.292], [4.161, 1.327, 1.175], [7.335, 6.633, 10.294], [4.996, 4.862, 0.077], [3.827, 1.145, 6.537], [4.523, 2.586, 8.702], [10.418, 9.679, 3.347], [8.633, 0.392, 4.745], [6.522, 2.646, 0.135]], "Zr": [[6.977, 3.527, 3.314], [2.072, 1.708, 5.334], [1.866, 1.568, 0.869], [5.291, 8.162, 3.982], [7.438, 8.276, 0.982], [9.556, 1.085, 3.013], [7.052, 4.646, 0.016], [0.032, 3.813, 10.263], [4.8, 9.969, 6.567], [4.333, 6.608, 9.863], [3.212, 4.979, 5.18], [5.127, 2.914, 6.706]]}}, "run_times": ["melt and quench on the learned potential PET-MAD-S 1.6 (with VASP's single points, to correct its pressure), 6 runs (102 atoms): 4,787 to 9,029 s each on 4 vCPUs (AMD EPYC, Intel Xeon).", "r²SCAN+rVV10 relaxation in VASP, 6 runs (102 atoms): 215 to 528 s each on 16 vCPUs (AMD EPYC, Intel Xeon).", "r²SCAN response to a field in VASP, 4 runs (102 atoms): 1,371 to 1,970 s each on 16 vCPUs (AMD EPYC, Intel Xeon).", "r²SCAN+rVV10 force constants in VASP, 4 runs (102 atoms): 495 to 861 s each on 16 vCPUs (AMD EPYC, Intel Xeon).", "r²SCAN+rVV10 elastic constants in VASP, 6 runs (102 atoms): 801 to 1,817 s each on 16 vCPUs (AMD EPYC, Intel Xeon).", "HSE06 levels in VASP, 4 runs (102 atoms): 191 to 322 s each on 16 vCPUs (AMD EPYC, Intel Xeon).", "r²SCAN optical spectrum in VASP, 4 runs (102 atoms): 459 to 822 s each on 16 vCPUs (AMD EPYC, Intel Xeon)."]}